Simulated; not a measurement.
{"formula": "CdVCl4", "space_group": "C2/m", "property": "effective masses", "method": {"name": "r²SCAN+U+rVV10 without spin–orbit coupling or phonons, as the bare bands' conductivity masses, averaged over each edge's carriers at 300 K", "program": "The DFT code and BoltzTraP2 26.3.1"}, "notes": ["The layers lie in the bc plane.", "A carrier's mass is the harmonic mean over directions.", "The distance to the next band is the least at one k-point, among the states within 0.1 eV of the edge.", "The masses are averaged over magnetic domains.", "The moments are held in their order, which a real crystal may have lost at 300 K. Another order, even of nearly the same energy, can halve or double a heavy mass.", "The magnetic cell is 4 times as large as the crystal's primitive cell. That folds the bands, so the next band can be the same one, brought from another wavevector.", "These masses can depend strongly on the U, and with the same U two codes differed by a quarter in one of our tests. Real carriers in such a crystal may hop as small polarons, which are left out.", "The remaining notes are on the crystal's structure and ground state.", "In our tests on five chlorides and bromides, the gap in r²SCAN with a U was up to 1.5 eV too narrow.", "r²SCAN+U+rVV10 can choose the wrong magnetic order, or give one to a crystal that really has none."], "caution": "Some of these results are doubtful; see the notes after them.", "structure": {"cell": {"a": 13.325, "b": 3.695, "c": 6.513, "beta": 119.75}, "sites": [["Cd", "2a", 0, 0, 0], ["V", "2d", 0, 0.5, 0.5], ["Cl", "4i", 0.1199, 0, 0.4676], ["Cl", "4i", 0.3778, 0, 0.0594]], "relaxed_in": "r²SCAN+U+rVV10 (U = 1 eV on V)", "starting_structure": "a calculated one from the Alexandria database"}, "values": {"electron_mass_mₑ": 0.48, "electron_masses_by_direction_mₑ": {"at 11° from c": 0.42, "along b": 0.43, "at 11° from the normal to the bc plane": 0.68}, "electron_mass_within_layers_mₑ": 0.43, "electron_density_of_states_mass_mₑ": 0.48, "effective_density_of_conduction_states_at_300_K_per_cm3": 8.4e+18, "distance_to_the_next_conduction_band_of_its_spin_eV": 0.61, "hole_mass_mₑ": 20, "hole_masses_by_direction_mₑ": {"along b": 14, "at 5° from c": 18, "at 5° from the normal to the bc plane": 47}, "hole_mass_within_layers_mₑ": 16, "hole_density_of_states_mass_mₑ": 20, "effective_density_of_valence_states_at_300_K_per_cm3": 2.2e+21, "distance_to_the_next_valence_band_of_its_spin_eV": 0.0}, "ground_state": {"method": "r²SCAN+U+rVV10", "program": "dft", "energy_above_hull_meV_per_atom": 9, "magnetic_order": "antiferromagnetic"}, "notes_on_the_results": {"on_the_method": {"known_error": "We have no test on magnets or on bands as narrow as its holes', whose masses depend strongly on the functional and the U, and whose real carriers often hop as small polarons."}}, "run_times": {"this_property": ["r²SCAN+U+rVV10 single point with band energies, 6 runs (24 atoms, 100 k-points, spin-polarised): from 64 s (bands at 1 k-point) to 3.9 min (bands at 304 k-points) on 16 vCPUs, summing to 15 min.", "BoltzTraP2, band interpolation and Boltzmann transport (24 atoms, 16 bands, 579 irreducible k-points): 7 s on 4 vCPUs (Intel Xeon).", "Together these used 4.1 vCPU-hours."]}}